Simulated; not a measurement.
{"formula": "AgMnPdO4", "space_group": "Imma", "property": "phonon spectrum", "method": {"name": "harmonic phonons by finite displacements in r²SCAN+U", "program": "The DFT code for the forces and phonopy 4.13 for the interpolation, with our own scripts for the force constants and sums", "known_error": "In our tests of r²SCAN on magnetic insulators, mostly with a U, the highest optical frequency at Γ, without any longitudinal shift, was typically 1% from the measured one and at worst 35% (17 crystals), and the entropy, which lacks the spins' part, up to 22% too low (4)."}, "notes": ["The force constants are from frozen waves at 5 distinct wavevectors, on a superlattice that is at least 11 Å across.", "The LO–TO splitting is from Born charges and ε∞ found by perturbation theory with PBEsol+U, on the crystal as relaxed in PBEsol+U, with a U of 3.9 eV on Mn, so the longitudinal modes and the highest frequency are less sure than the rest.", "The optical frequencies at Γ are without the shift of the longitudinal modes.", "The sums over the modes are given whether or not the crystal survives to each temperature, and leave out anharmonicity, thermal expansion and the spins' part.", "An instability between the calculated wavevectors could be missed, as could a weak one to a uniform strain.", "The Debye temperature is that of a Debye spectrum with the same mean frequency, and can lie far from the usual one, which rests on the sound waves.", "The dispersion's lines are in the reciprocal axes of the conventional cell, and run from Γ up to the wave that doubles the primitive cell. A point with * is interpolated, which is least sure for the lowest branches, and can make a real mode imaginary. At ζ = 0 the longitudinal modes have their shift for that direction.", "Wavevectors q are in the reciprocal axes of the conventional cell.", "The remaining notes are on the crystal's structure and ground state.", "In our tests on oxides, the gap in r²SCAN with a U missed measured ones by 0.5 eV on average, and was about as often too wide as too narrow.", "r²SCAN+U can choose the wrong magnetic order, or give one to a crystal that really has none."], "structure": {"cell": {"a": 5.892, "b": 6.247, "c": 9.224}, "sites": [["Ag", "4e", 0, 0.25, 0.6482], ["Mn", "4c", 0.25, 0.25, 0.25], ["Pd", "4a", 0, 0, 0], ["O", "8h", 0, 0.0461, 0.219], ["O", "8i", 0.2189, 0.25, 0.0096]], "relaxed_in": "r²SCAN+U (U = 1.7 eV on Mn)", "starting_structure": "a calculated one from the Alexandria database"}, "values": {"has_imaginary_modes": false, "highest_frequency_cm-1": 599, "optical_frequencies_at_gamma_cm-1": [82, 99, 103, 104, 106, 128, 133, 149, 174, 215, 231, 256, 279, 286, 298, 311, 328, 371, 373, 394, 420, 449, 451, 464, 465, 469, 469, 475, 475, 478, 482, 504, 512, 538, 559, 573, 576, 577, 593], "highest_longitudinal_frequency_at_gamma_cm-1": 594, "frequencies_at_zone_boundary_cm-1": {"q = (0, 1/2, 1/2)": [45, 53, 76, 84, 101, 106, 106, 129, 133, 140, 187, 200, 205, 209, 216, 242, 259, 315, 337, 348, 354, 357, 379, 403, 447, 464, 473, 475, 477, 482, 490, 494, 497, 524, 531, 534, 539, 544, 548, 577, 578, 579], "q = (1/2, 0, 1/2)": [45, 50, 80, 82, 90, 100, 116, 126, 149, 169, 191, 196, 200, 203, 254, 267, 274, 315, 324, 335, 353, 376, 379, 402, 447, 465, 465, 469, 470, 474, 480, 486, 490, 508, 510, 527, 531, 533, 565, 579, 581, 599], "q = (0, 0, 1)": [56, 57, 63, 78, 106, 107, 112, 128, 157, 172, 179, 204, 207, 207, 209, 226, 314, 319, 338, 340, 352, 359, 378, 391, 434, 447, 454, 476, 477, 478, 492, 495, 501, 501, 501, 509, 538, 544, 572, 579, 579, 587], "q = (1/2, 1/2, 0)": [65, 65, 82, 82, 98, 98, 135, 135, 168, 168, 194, 194, 201, 201, 228, 228, 276, 276, 343, 343, 367, 367, 375, 375, 456, 456, 481, 481, 487, 487, 507, 507, 518, 518, 523, 523, 537, 537, 545, 545, 573, 573]}, "dispersion_cm-1": {"(ζ, 0, 0)": {"ζ = 0": [0, 0, 0, 82, 99, 103, 104, 106, 128, 135, 149, 174, 215, 246, 256, 279, 286, 298, 311, 328, 371, 373, 394, 420, 449, 451, 464, 465, 469, 469, 475, 475, 478, 504, 512, 523, 538, 559, 573, 576, 585, 593], "ζ = 1/2*": [52, 58, 79, 81, 91, 99, 116, 141, 149, 155, 180, 191, 194, 222, 256, 262, 279, 313, 325, 335, 343, 380, 395, 396, 442, 453, 463, 472, 477, 480, 481, 486, 489, 509, 518, 519, 529, 532, 565, 577, 583, 597], "ζ = 1": [56, 57, 63, 78, 106, 107, 112, 128, 157, 172, 179, 204, 207, 207, 209, 226, 314, 319, 338, 340, 352, 359, 378, 391, 434, 447, 454, 476, 477, 478, 492, 495, 501, 501, 501, 509, 538, 544, 572, 579, 579, 587]}, "(0, ζ, 0)": {"ζ = 0": [0, 0, 0, 82, 99, 103, 104, 108, 128, 133, 150, 174, 215, 231, 256, 279, 286, 298, 311, 328, 371, 373, 394, 420, 449, 451, 464, 465, 469, 470, 475, 475, 482, 504, 512, 535, 538, 561, 573, 576, 577, 593], "ζ = 1/2*": [52, 66, 69, 80, 103, 105, 107, 123, 147, 149, 160, 195, 203, 213, 237, 237, 257, 318, 336, 347, 354, 362, 364, 407, 449, 466, 475, 480, 481, 482, 482, 492, 494, 525, 530, 531, 541, 548, 553, 571, 576, 580], "ζ = 1": [56, 57, 63, 78, 106, 107, 112, 128, 157, 172, 179, 204, 207, 207, 209, 226, 314, 319, 338, 340, 352, 359, 378, 391, 434, 447, 454, 476, 477, 478, 492, 495, 501, 501, 501, 509, 538, 544, 572, 579, 579, 587]}, "(0, 0, ζ)": {"ζ = 0": [0, 0, 0, 82, 99, 103, 104, 106, 129, 133, 149, 174, 225, 231, 256, 279, 286, 298, 311, 328, 373, 378, 394, 420, 449, 451, 464, 465, 469, 469, 475, 478, 482, 504, 512, 519, 538, 559, 573, 576, 577, 594], "ζ = 1/2*": [29, 43, 79, 90, 90, 103, 105, 117, 135, 140, 166, 177, 221, 223, 238, 255, 309, 312, 314, 333, 371, 371, 375, 401, 448, 450, 459, 469, 476, 478, 481, 484, 490, 500, 509, 516, 539, 552, 573, 577, 578, 591], "ζ = 1": [56, 57, 63, 78, 106, 107, 112, 128, 157, 172, 179, 204, 207, 207, 209, 226, 314, 319, 338, 340, 352, 359, 378, 391, 434, 447, 454, 476, 477, 478, 492, 495, 501, 501, 501, 509, 538, 544, 572, 579, 579, 587]}}, "density_of_states": {"bin_width_cm-1": 40, "percent_of_modes": [1, 7, 8, 8, 6, 6, 4, 4, 7, 6, 1, 11, 14, 9, 8]}, "mean_frequency_cm-1": 339, "mean_frequency_by_element_cm-1": {"Ag": 101, "Mn": 259, "Pd": 252, "O": 441}, "debye_temperature_of_the_mean_frequency_K": 651, "widest_gap_cm-1": 13, "branch_groups": [{"branches": 24, "range_cm-1": [0, 420], "kinetic_energy_percent": {"O": 33, "Ag": 25, "Mn": 21, "Pd": 21}}, {"branches": 18, "range_cm-1": [433, 599], "kinetic_energy_percent": {"O": 89}}], "zero_point_energy_meV_per_atom": 63.1, "vibrational_free_energy_meV_per_atom": {"50 K": 63, "100 K": 61, "200 K": 51, "298 K": 33, "600 K": -57, "1000 K": -233}, "vibrational_entropy_J_per_K_mol_atoms": {"50 K": 1.9, "100 K": 5.7, "200 K": 13.7, "298 K": 20.7, "600 K": 35.8, "1000 K": 48.1}, "isochoric_heat_capacity_J_per_K_mol_atoms": {"50 K": 3.5, "100 K": 8.0, "200 K": 15.4, "298 K": 19.4, "600 K": 23.3, "1000 K": 24.3}, "isochoric_specific_heat_at_298_K_J_per_g_K": 0.409, "mean_on_site_force_constant_N_per_m": {"Ag": 85, "Mn": 268, "Pd": 528, "O": 197}, "rms_displacement_along_one_axis_at_298_K_Å": {"Ag": 0.107, "Mn": 0.079, "Pd": 0.069, "O": 0.086}, "rms_displacement_along_one_axis_at_0_K_Å": {"Ag": 0.043, "Mn": 0.04, "Pd": 0.031, "O": 0.054}, "rms_displacement_by_axis_at_298_K_Å": {"Ag": {"a": 0.121, "b": 0.101, "c": 0.096}, "Mn": {"a": 0.08, "b": 0.076, "c": 0.081}, "Pd": {"a": 0.077, "b": 0.061, "c": 0.068}, "O": {"a": 0.09, "b": 0.081, "c": 0.088}}}, "ground_state": {"method": "r²SCAN+U", "program": "dft", "energy_above_hull_meV_per_atom": 63, "magnetic_order": "antiferromagnetic"}, "notes_on_the_results": {"notes": ["The zone's boundary is listed only where a wave doubles the cell. The softest mode there has 53% of its kinetic energy on Ag, 18% on Mn, 14% on O and 14% on Pd, and moves the atoms mostly along a. Ag moves furthest.", "The forces are those of its calculated antiferromagnetic order at 0 K."]}, "run_times": {"this_property": ["r²SCAN+U single point, 65 runs (spin-polarised): from 27 s (14 atoms, 384 k-points) to 2.4 min (28 atoms, 192 k-points) on 16 vCPUs (AMD EPYC), summing to 1.8 h.", "PBEsol+U single point, 4 runs (14 atoms, spin-polarised): from 10 s (32 k-points, light settings) to 18 s (72 k-points) on 4 vCPUs (AMD EPYC), summing to 54 s.", "PBEsol+U single point, 2 runs (14 atoms, spin-polarised): 12 s (256 k-points) and 15 s (240 k-points) on 16 vCPUs (AMD EPYC).", "PBEsol+U search for the lowest filling of the orbitals, 2 runs (14 atoms, 16 k-points, spin-polarised, light settings): 6 to 11 s each on 4 vCPUs (AMD EPYC).", "PBEsol+U relaxation (14 atoms, 5×5×5 k-mesh, spin-polarised, 6 steps): 15 s on 16 vCPUs (AMD EPYC).", "PBEsol+U single point with band energies, 3 runs (14 atoms, 240 k-points, spin-polarised): from 14 s (bands at 68 k-points) to 19 s (bands at 241 k-points) on 16 vCPUs (AMD EPYC), summing to 47 s.", "PBEsol+U DFPT permittivity and Born charges with their ground state (14 atoms, 240 k-points, further k-points of its own for the field's response, spin-polarised): 1.8 min on 16 vCPUs (AMD EPYC).", "phonopy, phonon spectrum and thermal properties from given force constants (14 atoms): 8 s on 4 vCPUs (AMD EPYC).", "phonopy, phonon density of states from given force constants (14 atoms): 5 s on 4 vCPUs (AMD EPYC).", "phonopy, phonon dispersion from given force constants (14 atoms): 1 s on 4 vCPUs (AMD EPYC).", "Together these used 30 vCPU-hours."]}}